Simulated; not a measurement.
{"formula": "La8FeAg2", "space_group": "C2/m", "property": "magnetic ground state among collinear orders", "method": {"name": "r²SCAN", "program": "dft", "known_error": "On metals of V to Ni other than oxides and halides in our tests, it told rightly whether a magnet has a net moment or is an antiferromagnet in 82 of 96, made strong magnets' net moments 14% too large on average, and gave moments to 13 of 22 that have no magnetic order. Its competing phases and elements may have used any of our builds. Put on one zero, their energies agreed within 0.13 meV per atom in nine of ten, but about one magnetic run in fifty ended in another state."}, "notes": ["The moments are spins alone, and a site's is that within a sphere whose radius is about 0.4 of its atom's shortest bond.", "A label such as La2 counts that element's sites, in the structure's order.", "r²SCAN puts the magnetic metals Cr, Fe and Co too low in energy beside many of their compounds, so one that has been made can seem unstable, most of all where that element is among its competing phases.", "Plain r²SCAN's moments in the antiferromagnetic metals that we tested were about right where the measured ones are large, but 1 to 2 μB too high where those are about 2 μB or less. Plain r²SCAN also gives moments, small or large, to many metals that have no magnetic order."], "caution": "Some of these results are doubtful; see the notes after them.", "structure": {"cell": {"a": 18.989, "b": 5.336, "c": 7.143, "beta": 108.41}, "sites": [["La", "4i", 0.0883, 0, 0.4634], ["La", "4i", 0.1657, 0, 0.9989], ["La", "4i", 0.3009, 0, 0.6762], ["La", "4i", 0.4797, 0, 0.2051], ["Fe", "2a", 0, 0, 0], ["Ag", "4i", 0.3264, 0, 0.2685]], "relaxed_in": "r²SCAN", "starting_structure": "a guess, made by putting other elements into a known structure and scaling its cell"}, "values": {"magnetic_order": "antiferromagnetic", "kind_of_order_is_decided_in_this_method": true, "net_moment_μB_per_formula_unit": 0.0, "site_moments_μB": {"La2": [0.06, -0.06], "La4": [0.07, -0.07], "Fe": [2.77, -2.77]}, "list_of_orders": [{"order": "parallel spins", "energy_meV_per_magnetic_atom": 0}, {"order": "the ground state's order (spins opposed in none of the Fe–Fe pairs at 5.38 Å, none at 7.15 Å and all at 9.80 Å)", "energy_meV_per_magnetic_atom": 3.0}, {"order": "spins opposed in half of the Fe–Fe pairs at 5.38 Å, none at 7.15 Å and 3/4 at 9.80 Å", "energy_meV_per_magnetic_atom": 7.4}, {"order": "spins opposed in all of the Fe–Fe pairs at 5.38 Å, none at 7.15 Å and half at 9.80 Å", "energy_meV_per_magnetic_atom": 18.4}]}, "ground_state": {"method": "r²SCAN", "program": "dft", "energy_above_hull_meV_per_atom": 68}, "notes_on_the_results": {"notes": ["By their coarse meshes of k-points, the list's energies can be several meV off.", "Spins are parallel out to 8.92 Å, and opposed in all of the Fe–Fe pairs at 9.86 Å and in all at 10.27 Å. The spins form alternating (100) layers, 9.0 Å apart.", "This is the lowest state found from eight collinear starts. The list's distances and energies, per Fe, are from rougher runs with fewer k-points, on the structure to which parallel spins first relaxed. With the two compared states relaxed and with the full k-points, this state lies 7.8 meV per Fe below parallel spins. The list leaves out further states, from +21 up.", "This order ends lower than in the list, after a relaxation that strains the crystal by up to 1.8% and shifts atoms by up to 0.06 Å."]}}